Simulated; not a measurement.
{"formula": "Sr2MgGa", "space_group": "Fm-3m", "property": "Bader charges", "method": {"name": "r²SCAN, with Bader's analysis of the density", "program": "our DFT code", "known_error": "In our tests on over 100 crystals, our DFT code's and VASP's mean charges of an element differed by 0.01 e in the median, and by about 0.3 e at most, in perchlorates, where our DFT code's match a calculation with all the electrons."}, "notes": ["A Bader charge is not an oxidation state: in a salt it's usually smaller, and in an alloy it also counts how the atoms share the space.", "Our own script averages the atoms' charges, and gives any maximum of the density on a bond between two like atoms of a non-metal or metalloid to those atoms.", "Electrons between the atoms, as in an electride, count as an atom's unless the density has a maximum there."], "caution": "The crystal's structure or ground state is in some doubt; see the notes after the results.", "structure": {"cell": {"a": 8.019}, "sites": [["Sr", "8c", 0.25, 0.25, 0.25], ["Mg", "4a", 0, 0, 0], ["Ga", "4b", 0.5, 0.5, 0.5]], "relaxed_in": "r²SCAN", "starting_structure": "a calculated one from the Alexandria database"}, "values": {"mean_charges_e": {"Sr": 1.2, "Mg": -0.61, "Ga": -1.8}, "mean_basin_volumes_Å3": {"Sr": 23.0, "Mg": 36.2, "Ga": 46.7}}, "ground_state": {"method": "r²SCAN", "program": "our DFT code", "energy_above_hull_meV_per_atom": 92, "magnetic_order": "none"}, "notes_on_the_results": {"notes": ["The remaining notes are on the crystal's structure and ground state.", "Another structure of this formula, one from Alexandria in space group P4/mmm, lies 21 meV per atom below the crystal."]}, "run_times": {"this_property": ["Our DFT code, r²SCAN single point with Bader charges (4 atoms, 12×12×12 k-mesh): 11 s on 4 vCPUs (AMD EPYC)."]}}